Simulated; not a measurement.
{"formula": "Ba2Rh5Si4", "space_group": "Fmmm", "property": "plasma frequency and Fermi velocity", "method": {"name": "r²SCAN", "program": "The DFT code and BoltzTraP2 26.3.1", "known_error": "In our tests on 28 metals, its plasma frequencies missed the measured ones by 13% in the median and were mostly too high, most of all in the magnets Fe and FeSn, at 1.7 and 2.6 times the measured."}, "notes": ["BoltzTraP2 interpolated the bands from 10780 irreducible k-points. The sums over the Fermi surface are at 300 K, without spin–orbit coupling. The plasma frequency is Drude's, unscreened. All electrons are taken to have one mean free path λ, which isn't calculated. Correlations that make electrons heavier are left out."], "values": {"plasma_frequency_eV": 3.13, "rms_fermi_velocity_1e5_m_per_s": 3.51, "resistivity_times_mean_free_path_1e-16_ohm_m2": 20.2, "lowest_plasma_frequency_eV": 2.02, "highest_plasma_frequency_eV": 4.29, "resistivity_times_mean_free_path_along_best_axis_1e-16_ohm_m2": 12.0, "resistivity_times_mean_free_path_along_worst_axis_1e-16_ohm_m2": 37.2}, "structure": {"cell": {"a": 5.841, "b": 10.604, "c": 13.384}, "sites": [["Ba", "8i", 0, 0, 0.3662], ["Rh", "4a", 0, 0, 0], ["Rh", "8e", 0.25, 0.25, 0], ["Rh", "8f", 0.25, 0.25, 0.25], ["Si", "16m", 0, 0.1653, 0.1266]], "relaxed_in": "r²SCAN", "starting_structure": "a calculated one from the Alexandria database"}, "ground_state": {"method": "r²SCAN", "program": "dft", "energy_above_hull_meV_per_atom": 60, "magnetic_order": "none"}, "notes_on_the_results": {"notes": ["The plasma frequency is 4.29 eV along c, 2.64 along b and 2.02 along a, with a root mean square of 3.13. On their own k-mesh, these sums have 0.58 states per eV and atom at the Fermi level.", "The resistivity times λ is 12.0 × 10⁻¹⁶ Ω m² along c, 26.3 along b and 37.2 along a, with a harmonic mean of 20.2."]}, "run_times": {"this_property": ["r²SCAN single point with band energies, 22 runs (11 atoms, 240 k-points): from 13 s (bands at 95 k-points) to 36 s (bands at 1,198 k-points) on 16 vCPUs (AMD EPYC), summing to 9.5 min.", "BoltzTraP2, band interpolation and Boltzmann transport, 4 runs (11 atoms): from 4 s (7 bands, 95 irreducible k-points) to 9 s (6 bands, 1,323 irreducible k-points) on 4 vCPUs (Intel Xeon), summing to 21 s.", "BoltzTraP2, band interpolation and Boltzmann transport, 2 runs (11 atoms, 7 bands): 59 s (3,496 irreducible k-points) and 7.5 min (10,780 irreducible k-points) on 32 vCPUs (AMD EPYC).", "Together these used 7.1 vCPU-hours."]}}